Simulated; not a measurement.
{"formula": "Zr2Ru5GeB2", "space_group": "P4/mbm", "property": "Bader charges", "method": {"name": "r²SCAN, with Bader's analysis of the density", "program": "our DFT code", "known_error": "In our tests on over 100 crystals, our DFT code's and VASP's mean charges of an element differed by 0.01 e in the median, and by about 0.3 e at most, in perchlorates, where our DFT code's match a calculation with all the electrons."}, "notes": ["A Bader charge is not an oxidation state: in a salt it's usually smaller, and in an alloy it also counts how the atoms share the space.", "Our own script averages the atoms' charges, and gives any maximum of the density on a bond between two like atoms of a non-metal or metalloid to those atoms.", "Electrons between the atoms, as in an electride, count as an atom's unless the density has a maximum there."], "values": {"mean_charges_e": {"Zr": 1.7, "Ru": -0.55, "Ge": 0.08, "B": -0.36}, "mean_basin_volumes_Å3": {"Zr": 12.2, "Ru": 15.9, "Ge": 13.5, "B": 7.7}}, "structure": {"cell": {"a": 9.329, "c": 3.054}, "sites": [["Zr", "4g", 0.1752, 0.6752, 0], ["Ru", "2c", 0, 0.5, 0.5], ["Ru", "8j", 0.0696, 0.2142, 0.5], ["Ge", "2a", 0, 0, 0], ["B", "4g", 0.3765, 0.8765, 0]], "relaxed_in": "r²SCAN", "starting_structure": "a calculated one from the Alexandria database"}, "ground_state": {"method": "r²SCAN", "program": "our DFT code", "energy_above_hull_meV_per_atom": 0, "magnetic_order": "none"}, "run_times": {"this_property": ["Our DFT code, r²SCAN single point with Bader charges (20 atoms, 324 k-points): 40 s on 16 vCPUs (Intel Xeon)."]}}